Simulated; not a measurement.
{"subject": "Diffusion of one In adatom on bare GaAs(110)", "series": ["Adatoms on bare GaAs(110), in which the adatom changes", "In adatoms on bare faces of compounds and semiconductors, in which the substrate changes"], "substrate": "The cell has Ga₃₀As₃₀ and one adatom, in 11.98 × 11.30 Å at 90°, and is 24.0 Å high. The slab was cut from the bulk crystal, with 5 atomic layers and a bare, relaxed back. The lowest 2 are held. Its lattice constants are r²SCAN+rVV10's. The clean slab was relaxed in each semilocal method, also from one random shake, which found nothing lower by over 0.02 eV.", "method": {"r²SCAN+rVV10": "Plane-wave PAW in the DFT code, with a cutoff of 450 eV (the middle of a smooth one), 2 × 2 k-points shifted off Γ, Gaussian smearing of 0.01 eV extrapolated to zero, and a dipole correction. Spin is collinear, with a free moment. Each site and saddle is converged to 0.03 eV/Å on DFT's own forces, and each saddle's DFT curvature along its path is negative or nearly zero, unless a doubt says otherwise. Forces had an SCF tolerance of 1e-6 eV an atom, which is looser than the default. Each energy had the default, and the program's search for lower electronic states.", "rev-vdW-DF2": "Converged in the same way in the same cell, with a cutoff of 420 eV. Its points began at r²SCAN+rVV10's, and it had no search of its own for other sites or paths.", "PBEsol": "Converged in the same way in the same cell, with a cutoff of 420 eV. r²SCAN+rVV10's points didn't give its barriers, so it had a search of its own, from those paths.", "HSE06+D3(BJ)": "Single points on r²SCAN+rVV10's structures, at 420 eV, with the search for lower electronic states. D3 has its published weights, under which its coefficients can jump along a path, so the barriers are HSE06's without it. Only each route's highest saddle was repeated.", "search": "The learned potential PET-MAD-S v1.6.0, corrected to this case's 69 r²SCAN+rVV10 points, proposed the structures. From 16 unlike places it found 4 sites and traced 8 paths between sites. Exchange with the surface's atoms isn't covered. Every energy here is DFT's, but which sites a saddle joins, and the stability of each point in other directions, rest on that corrected potential. Further rounds let routes stop at minima beneath the surface that lie above the lowest site, but DFT converged no lower route, so the sites and routes are the earlier rounds'.", "left_out": "The energies have no zero-point or thermal part, and no spin–orbit coupling. The cell is neutral, and the surface has no defects but those named."}, "known_errors": ["Against 87 measured barriers on flat faces, mostly of metals, r²SCAN+rVV10's median error is 26% (0.08 eV), more often too high than too low, which misses our mark of 20%. Between cases that share an adatom or a substrate and differ by over 0.1 eV, it has the right order in 169 of 186 pairs, with a mean error of 47% of the mean difference. The measurements have errors too, and those of different laboratories sometimes differ severalfold. Only 9 of them aren't on metals (Ge(001), Si(001), TiO2(110), graphene), and there the median error is 31% (0.09 eV), or 26% in PBEsol.", "Against 26 measured adsorption energies of metal atoms, nearly all on metals, r²SCAN+rVV10's median error is 26% (0.53 eV; always guessing the measured median gives 15%), and it binds too strongly in 21. That misses our mark of 10%.", "A harder search from other starts, begun on another potential, was made for 19 random cases of this sort (4 slower ones, on the less symmetric faces above all, had not ended, and may do worse). It changed 1 of 18 barriers by over 0.03 eV (+0.12 eV), and 3 more had a value in only one of the searches. Rearranged structures are only met by chance, and it met one over 0.1 eV below the usual search's lowest in 4 of those cases. In one its lowest site was 0.1 eV (3%) lower.", "Thicker or wider slabs of this sort weren't tried with an adatom."], "meanings": "An adsorption energy is from the clean slab and the free atom, and is negative where the atom binds. A barrier for hopping is the highest saddle on the lowest route that was found from the adatom's lowest site to a copy of it, less that site's energy. A structure counts as rearranged, and not as a site, if an atom of the slab has left its place, or if the adatom lies over 2 Å below where it would touch the slab from above (by covalent radii).", "doubts": ["Some of these results are doubtful; see the notes after them."], "energies_eV": {"barrier for hopping, in the easiest direction": {"r²SCAN+rVV10": 0.148, "rev-vdW-DF2": 0.125, "PBEsol": 0.178, "HSE06": 0.152}, "barrier for hopping, in any other direction": {"r²SCAN+rVV10": 0.585, "rev-vdW-DF2": 0.481, "PBEsol": 0.548, "HSE06": 0.57}, "adsorption energy": {"r²SCAN+rVV10": -2.072, "rev-vdW-DF2": -1.912, "PBEsol": -2.077, "HSE06+D3(BJ)": -2.124}}, "agreement_between_methods": ["The barrier for hopping spans 0.053 eV among these 4 methods, or 35% of their mean size.", "The adsorption energy spans 0.212 eV among these 4 methods, or 10% of their mean size.", "They agree on the sign of each energy that more than one of them gives."], "rates_per_second": {"about": "At 25, 100, 250 and 400 °C, for crossing one copy of that saddle from the site that its barrier counts from, by transition-state theory with no tunnelling or recrossing. Every method takes r²SCAN+rVV10's prefactors, which treat the adatom alone, on a held slab, as a quantum harmonic oscillator. The prefactors haven't been checked against measurements, and an error of 0.1 eV in a barrier changes a rate 49-fold at 25 °C and 5.6-fold at 400 °C.", "hopping, in the easiest direction": {"prefactor": "1.4e12, 1.4e12, 1.4e12, 1.4e12 (from vibrations of 1.4, 1.9 and 2.3 THz at the site, and 1.8 and 2.3 THz across the saddle)", "note": "The barrier is under 3 kT from 250 °C in rev-vdW-DF2, and from 400 °C in r²SCAN+rVV10 and HSE06. The motion is then no longer by separate hops, and the rate is only a scale.", "r²SCAN+rVV10": "4.3e9, 1.4e10, 5.2e10, 1.1e11", "rev-vdW-DF2": "1.1e10, 2.8e10, 8.6e10, 1.6e11", "PBEsol": "1.3e9, 5.4e9, 2.7e10, 6.4e10", "HSE06": "3.7e9, 1.2e10, 4.7e10, 1.0e11", "fastest_over_slowest": "7.9, 5.2, 3.2, 2.5"}, "hopping, in any other direction": {"prefactor": "1.3e12, 1.3e12, 1.3e12, 1.3e12 (from vibrations of 1.4, 1.9 and 2.3 THz at the site, and 1.7 and 2.6 THz across the saddle)", "r²SCAN+rVV10": "1.7e2, 1.7e4, 3.1e6, 5.6e7", "rev-vdW-DF2": "9.9e3, 4.3e5, 3.1e7, 3.4e8", "PBEsol": "7.3e2, 5.3e4, 7.0e6, 1.1e8", "HSE06": "3.1e2, 2.7e4, 4.3e6, 7.2e7", "fastest_over_slowest": "57, 25, 10, 6"}}, "routes_in_r²SCAN+rVV10": {"barrier for hopping, in the easiest direction": "The route runs along the [1-10] chains. On the corrected potential the route has 2 moves, of 2.2 and 2.2 Å, and advances by (-4.0, 0.0) Å.", "barrier for hopping, in any other direction": "The route runs across the [1-10] chains. On the corrected potential the route has 3 moves, of 2.4, 0.4 and 3.2 Å, and advances by (0.0, -5.7) Å."}, "sites_and_saddles_in_r²SCAN+rVV10": {"lowest site": {"nearest_neighbours_A": "1 Ga at 2.87, 2 As at 3.09", "height_over_the_clean_slab's_outermost_atom_A": 1.42, "most_displaced_atom_of_the_slab": "Ga, by 0.47 Å", "adatom's_Bader_charge_e": 0.41, "adatom's_Hirshfeld_moment_muB": 0.39, "cell's_moment_muB": 1.0, "highest_filled_and_lowest_empty_level_at_the_sampled_k_points_from_the_vacuum_eV": {"r²SCAN+rVV10": [-4.46, -3.72], "HSE06+D3(BJ)": [-4.49, -3.54]}, "atoms_around_the_adatom_A": "In 0.00 0.00 0.00; Ga 0.00 2.30 -1.72; As -1.96 -1.88 -1.49; As 1.96 -1.88 -1.49; As 0.00 0.82 -3.68; Ga 0.00 -3.12 -2.14; Ga -1.96 -0.62 -3.65; Ga 1.97 -0.62 -3.65"}, "saddle of the hop in the easiest direction": {"energy_over_the_lowest_site_eV": 0.148, "nearest_neighbours_A": "1 Ga at 2.85, 1 As at 3.01", "height_over_the_clean_slab's_outermost_atom_A": 1.48, "most_displaced_atom_of_the_slab": "Ga, by 0.40 Å", "adatom's_Bader_charge_e": 0.4, "adatom's_Hirshfeld_moment_muB": 0.39, "cell's_moment_muB": 1.0, "highest_filled_and_lowest_empty_level_at_the_sampled_k_points_from_the_vacuum_eV": {"r²SCAN+rVV10": [-4.49, -3.77], "HSE06+D3(BJ)": [-4.52, -3.57]}, "adatom's_rough_share_of_the_motion_along_the_path": 0.94, "atoms_around_the_adatom_A": "In 0.00 0.00 0.00; Ga -1.21 1.80 -1.84; As 0.78 -2.43 -1.59; As 0.80 3.21 -1.45; As -1.21 0.26 -3.75; Ga 0.77 -1.16 -3.73; Ga 2.81 2.06 -2.12"}, "saddle of the hop in another direction": {"energy_over_the_lowest_site_eV": 0.585, "nearest_neighbours_A": "2 As at 2.95, 1 Ga at 3.31", "height_over_the_clean_slab's_outermost_atom_A": 1.8, "most_displaced_atom_of_the_slab": "Ga, by 0.53 Å", "adatom's_Bader_charge_e": 0.53, "adatom's_Hirshfeld_moment_muB": 0.07, "cell's_moment_muB": 1.0, "highest_filled_and_lowest_empty_level_at_the_sampled_k_points_from_the_vacuum_eV": {"r²SCAN+rVV10": [-4.12, -3.56], "HSE06+D3(BJ)": [-4.1, -3.32]}, "adatom's_rough_share_of_the_motion_along_the_path": 0.97, "atoms_around_the_adatom_A": "In 0.00 0.00 0.00; As -1.97 -1.08 -1.90; As 1.97 -1.08 -1.90; Ga 0.00 -2.57 -2.10; Ga 0.00 3.45 -2.46; As 0.00 1.61 -4.03"}, "other site 1": {"energy_over_the_lowest_site_eV": 0.066, "nearest_neighbours_A": "1 As at 2.98, 1 Ga at 3.01, 1 Ga at 3.03, 1 As at 3.27", "height_over_the_clean_slab's_outermost_atom_A": 1.07, "most_displaced_atom_of_the_slab": "Ga, by 0.25 Å", "adatom's_Bader_charge_e": 0.39, "adatom's_Hirshfeld_moment_muB": 0.28, "cell's_moment_muB": 1.0, "highest_filled_and_lowest_empty_level_at_the_sampled_k_points_from_the_vacuum_eV": {"r²SCAN+rVV10": [-4.74, -4.05]}, "atoms_around_the_adatom_A": "In 0.00 0.00 0.00; As 0.01 -2.74 -1.18; Ga -1.97 1.70 -1.52; Ga 1.99 1.70 -1.52; As 0.01 3.08 -1.10; Ga 0.01 -1.44 -3.32; As -1.98 0.00 -3.29; As 2.00 0.00 -3.29"}}, "in_the_other_searches": {"PBEsol": {"lowest site": {"nearest_neighbours_A": "1 Ga at 2.84, 2 As at 3.01", "size_of_the_adatom's_moment_muB": 0.33}, "saddle of the easiest hop": {"nearest_neighbours_A": "1 Ga at 2.83, 1 As at 2.95", "size_of_the_adatom's_moment_muB": 0.35}}}, "clean_surface": {"band_edges_on_a_Γ_centred_2x2_mesh_from_the_vacuum_eV": {"r²SCAN+rVV10": [-5.17, -4.16], "HSE06+D3(BJ)": [-5.33, -4.0]}, "the_same_at_the_k_points_of_the_adatom's_runs,_which_can_miss_the_edges": {"r²SCAN+rVV10": [-5.54, -3.85], "HSE06+D3(BJ)": [-5.7, -3.67]}}, "free_atom": {"moment_muB": {"r²SCAN+rVV10": 1.0, "rev-vdW-DF2": 1.0, "PBEsol": 1.0, "HSE06+D3(BJ)": 1.0}}, "notes_on_the_results": {"doubts": ["For the lowest site, the program warned in HSE06+D3(BJ) that D3's coefficients switch near this geometry, which affects the adsorption energy."]}, "run_times": ["r²SCAN+rVV10 relaxation of a clean slab (60 atoms): 88 s on 16 vCPUs (AMD EPYC).", "search for sites and paths on the learned potential PET-MAD-S v1.6.0 (61 atoms): 79 s on 8 vCPUs (Intel Xeon).", "r²SCAN+rVV10 single points that steer the search in the DFT code, 13 runs (61 atoms): 11 to 18 s each on one H100.", "search for sites and paths on the learned potential PET-MAD-S v1.6.0, corrected to the DFT points so far, 10 runs (61 atoms): 160 to 479 s each on 8 vCPUs (AMD EPYC, Intel Xeon).", "r²SCAN+rVV10 points that settle a minimum, and its search for lower states, in the DFT code, 3 runs (61 atoms): 36 to 64 s each on one H100.", "r²SCAN+rVV10 points that settle a saddle, and its search for lower states, in the DFT code, 5 runs (61 atoms): 33 to 114 s each on one H100.", "r²SCAN+rVV10 single point of a clean slab, with the search for lower states, in the DFT code (60 atoms): 107 s on 16 vCPUs (AMD EPYC).", "r²SCAN+rVV10 states of a free atom in the DFT code (1 atoms): 169 s on 8 vCPUs (AMD EPYC).", "r²SCAN+rVV10 single point of a clean slab, for its band edges, in the DFT code (60 atoms): 7 s on one H200.", "r²SCAN+rVV10 single points for the adatom's vibrations in the DFT code, 3 runs (61 atoms): 24 to 31 s each on one H100.", "rev-vdW-DF2 relaxation of a clean slab, 2 runs (60 atoms): 38 to 86 s each on 16 vCPUs (AMD EPYC, Intel Xeon).", "rev-vdW-DF2 single point of a clean slab, with the search for lower states, in the DFT code (60 atoms): 60 s on 16 vCPUs (AMD EPYC).", "rev-vdW-DF2 states of a free atom in the DFT code (1 atoms): 131 s on 8 vCPUs (AMD EPYC).", "rev-vdW-DF2 points that settle a minimum, and its search for lower states, in the DFT code, 2 runs (61 atoms): 31 to 42 s each on one H100.", "rev-vdW-DF2 points that settle a saddle, and its search for lower states, in the DFT code, 3 runs (61 atoms): 40 to 42 s each on one H100.", "PBEsol relaxation of a clean slab, 2 runs (60 atoms): 19 to 67 s each on 16 vCPUs (AMD EPYC, Intel Xeon).", "PBEsol single point of a clean slab, with the search for lower states, in the DFT code (60 atoms): 86 s on 16 vCPUs (Intel Xeon).", "PBEsol states of a free atom in the DFT code (1 atoms): 49 s on 8 vCPUs (AMD EPYC).", "PBEsol points that settle a minimum, and its search for lower states, in the DFT code, 3 runs (61 atoms): 36 to 52 s each on one H100.", "PBEsol points that settle a saddle, and its search for lower states, in the DFT code, 5 runs (61 atoms): 39 to 80 s each on one H100.", "PBEsol single points that steer the search in the DFT code, 8 runs (61 atoms): 9 to 16 s each on one H100.", "HSE06+D3(BJ) single point of a clean slab, with the search for lower states, in the DFT code (60 atoms): 33 s on one H200.", "HSE06+D3(BJ) states of a free atom in the DFT code (1 atoms): 73 s on 8 vCPUs (AMD EPYC).", "HSE06+D3(BJ) single point of a clean slab, for its band edges, in the DFT code (60 atoms): 12 s on one H200.", "HSE06+D3(BJ) single points, with the search for lower states, in the DFT code (61 atoms): 103 s on one H100."]}